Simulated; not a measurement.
{"material": "amorphous SiO₂/largely crystalline HfO₂ with an oxide layer of 75% Lu and 25% Sc", "family": "dipole layers between amorphous silica and largely crystalline hafnia", "design": {"dopant": "Sc", "codopant": "Lu", "share": 75}, "added_cations_1e14_per_cm2": {"Lu": 5.44, "Sc": 1.81}, "method": "Learned potentials made this structure. NEP89 quenched the two films, and PET-MAD relaxed them, and then, with every mass set to 25 u, melted the middle of the stack at 5000 K, held it at 3200 K for 4.5 ps, cooled it to 1400 K in 9 ps and then to 100 K, and relaxed it. r²SCAN at 500 eV (PAW, Γ point, dipole correction) then relaxed it for up to 12 steps, towards 0.12 eV/Å. Atoms tagged 0 stayed where the potentials put them, and those tagged 2 moved as one body. The undoped stacks' and crystalline oxides' values were calculated beforehand in the DFT code, with the same PAW files. A threshold shift is the vacuum step of a blank, which is the same stack with a layer of HfO₂, less this stack's.", "check_against_measurements": "This method missed its check: for six elements, differences between mean shifts were 0.32 V off, where 0.25 was allowed and predicting no change gives 0.44. That supports a large change's direction, and not its size. The other quantities are unchecked. No measured shift was compared for Lu. Measured with Sc alone, in other stacks: −0.05 V for a whole film of its oxide, with fixed charge taken out (Adachi et al., ECS Transactions 11(4), 157, 2007).", "limits": "There is no silicon channel, gate metal or fixed charge, and the layer was put at the interface by hand. The potentials have no explicit long-range electrostatics. PET-MAD's energies favour large dipoles more than r²SCAN's do, so it probably exaggerates differences between layers. The slab's free faces can set its gap. The melt's height is fixed by an assumed volume for each oxide, which the added thickness mostly repeats.", "note": "This is one small glass. Its step scatters from glass to glass by 0.6 to 1.2 V, depending on the layer, so only the mean of many is a prediction. A state's shares are as the DFT code divides it among the atoms, and another division would give other shares.", "zero_of_the_shifts": "The blank only adds HfO₂ to HfO₂, which should shift nothing, yet its vacuum step lies 0.26 ± 0.05 V from that of the stack with no layer, for an unknown cause. So the zero of these shifts is unsure by about that much, and those from the blank were mostly more negative than the measured ones. This layer's mean shift is negative from the blank and positive from the stack with no layer, so the calculation doesn't show which way it moves a threshold.", "threshold_shift_of_all_cells_V": {"mean": -0.256, "standard_error": 0.078, "cells": 124, "mean_from_the_stack_with_no_layer": 0.012}, "r2SCAN": {"vacuum_step_hafnia_less_silica_eV": -0.509, "slab_gap_eV": 3.881, "highest_filled_state_shares": {"O": 0.91, "Si": 0.0, "Hf": 0.02, "Lu": 0.07, "Sc": 0.0}, "lowest_empty_state_shares": {"O": 0.19, "Si": 0.02, "Hf": 0.0, "Lu": 0.02, "Sc": 0.76}, "threshold_shift_V": -0.913, "largest_force_left_eV_per_angstrom": 0.099, "dopants": {"Lu": {"effective_coordination_number": 5.13, "oxygen_bond_angstrom": 2.204, "share_of_its_oxygens_on_Si": 0.54, "share_of_its_oxygens_on_Hf": 0.46}, "Sc": {"effective_coordination_number": 3.82, "oxygen_bond_angstrom": 2.016, "share_of_its_oxygens_on_Si": 0.89, "share_of_its_oxygens_on_Hf": 0.11}}, "Si_O_Si_bridges": 40, "oxygens_on_one_Si": 16, "O_O_bonds": 0}, "structure_from_the_learned_potentials": {"cell_angstrom": [10.5, 10.5, 29.0], "elements": "O O Si O O O O O O Si Si O Si Si Si O O O Si O O O Si O O O Si Si O O Si O O O Si O Si O O Si O O O O O Si O Si O Si Si O O Si Si Si O O O O O Si O O O O Si Si O O O O Hf Hf O Hf O O Hf O Hf O O Hf Hf O Hf O Hf O O O O O O Hf O O O O O Hf O Hf O O Hf Hf O O Hf O O O O O O O O O Hf O O O O Hf O O Hf Hf Hf O O Hf O Hf Hf O O O O O Hf O Lu Sc O Lu O Lu Lu O Sc O O O O Lu O O O O O Lu", "tags": "10000100011111010100010000011110100100011101110110011100100100010010101011121212111122212122221111112211112121212221212212112212111122222222112211111111111111111111", "positions_angstrom": [[5.459, 4.03, 10.185], [2.27, 1.735, 8.379], [4.449, 5.534, 6.181], [8.019, 7.15, 5.188], [8.524, 3.012, 6.413], [10.34, 5.212, 10.438], [5.318, 6.712, 5.44], [0.569, 9.319, 8.628], [6.514, 10.289, 7.679], [2.815, 0.719, 9.555], [1.945, 7.466, 12.388], [5.821, 9.24, 9.736], [1.071, 1.79, 11.716], [0.912, 10.448, 16.262], [6.81, 8.898, 8.496], [5.886, 3.097, 12.383], [5.598, 1.404, 5.816], [8.336, 8.998, 9.114], [6.651, 0.181, 6.08], [6.735, 7.722, 7.386], [9.37, 0.597, 7.832], [5.879, 10.028, 12.034], [8.494, 4.187, 7.526], [1.124, 5.967, 8.304], [9.398, 8.479, 6.879], [2.342, 7.92, 7.157], [1.857, 1.486, 6.791], [9.613, 3.794, 10.182], [4.212, 0.92, 10.374], [2.568, 8.96, 12.606], [6.615, 3.004, 10.958], [7.057, 4.287, 8.226], [4.081, 4.352, 14.088], [2.818, 5.676, 6.087], [5.484, 4.293, 8.57], [2.467, 2.382, 12.332], [4.62, 2.615, 6.313], [8.17, 0.663, 5.644], [8.886, 5.684, 7.109], [6.118, 10.367, 13.579], [0.672, 7.255, 13.335], [6.591, 6.991, 16.318], [1.88, 10.378, 6.559], [6.216, 9.081, 14.591], [10.481, 2.676, 10.963], [1.334, 5.75, 9.95], [4.791, 5.529, 7.776], [3.979, 6.0, 14.238], [7.411, 0.807, 13.797], [1.972, 9.331, 7.792], [1.638, 6.504, 6.837], [8.095, 3.657, 10.804], [1.307, 2.642, 18.343], [6.573, 7.472, 14.78], [9.27, 1.555, 6.509], [6.573, 7.714, 5.766], [1.614, 7.132, 10.809], [0.367, 1.914, 6.232], [4.869, 4.063, 5.581], [6.66, 1.462, 10.38], [4.868, 2.918, 7.915], [9.285, 6.987, 6.227], [3.149, 9.836, 8.784], [8.067, 7.02, 14.322], [9.59, 3.572, 8.554], [6.321, 9.27, 5.294], [5.66, 0.154, 10.563], [9.541, 9.507, 8.135], [1.646, 0.648, 10.688], [3.066, 2.214, 5.994], [3.426, 6.268, 15.712], [0.346, 6.641, 5.836], [4.903, 4.359, 19.767], [8.309, 4.322, 19.669], [10.164, 0.504, 20.042], [3.085, 0.78, 22.274], [6.557, 0.508, 20.088], [8.335, 9.872, 21.796], [4.777, 9.536, 19.711], [6.584, 7.467, 23.809], [9.966, 1.764, 18.415], [2.098, 5.138, 17.959], [10.174, 5.736, 19.911], [6.624, 1.735, 18.314], [10.085, 6.028, 22.286], [3.081, 4.654, 23.759], [8.338, 3.363, 23.382], [4.744, 0.402, 18.226], [4.836, 8.615, 23.38], [8.133, 5.616, 18.122], [1.336, 7.144, 21.993], [4.834, 1.898, 21.989], [4.835, 7.146, 21.991], [3.083, 9.904, 23.742], [6.522, 8.476, 19.9], [8.286, 9.598, 19.67], [9.938, 6.342, 16.354], [3.097, 6.314, 12.852], [8.308, 0.448, 18.182], [10.037, 8.478, 19.886], [10.083, 7.466, 23.808], [3.085, 6.027, 22.286], [2.981, 0.442, 20.11], [1.391, 4.28, 19.65], [4.832, 2.988, 18.253], [10.007, 3.229, 19.883], [6.584, 6.03, 22.283], [3.119, 1.818, 18.568], [10.089, 2.213, 23.802], [3.124, 3.23, 20.052], [8.335, 8.618, 23.38], [10.461, 1.316, 16.256], [8.34, 4.622, 21.803], [1.339, 1.898, 21.984], [1.33, 9.87, 21.795], [6.65, 3.203, 19.889], [6.587, 9.91, 23.752], [1.298, 7.826, 18.17], [4.84, 9.871, 21.796], [10.09, 4.656, 23.76], [1.305, 9.435, 19.672], [3.085, 2.21, 23.809], [6.556, 5.777, 20.139], [6.226, 1.429, 16.299], [4.831, 4.62, 21.803], [4.834, 3.363, 23.384], [4.841, 5.623, 18.165], [6.586, 4.657, 23.754], [3.1, 6.884, 18.432], [6.487, 7.054, 18.393], [9.918, 7.004, 18.311], [3.112, 5.791, 20.179], [8.334, 7.147, 21.991], [10.087, 0.779, 22.276], [6.585, 2.216, 23.805], [1.335, 8.614, 23.38], [6.585, 0.781, 22.277], [3.088, 7.464, 23.812], [10.084, 9.908, 23.751], [8.336, 1.898, 21.989], [10.396, 9.336, 15.678], [8.402, 3.316, 14.713], [1.338, 3.362, 23.382], [1.335, 4.618, 21.8], [4.024, 4.256, 16.513], [2.62, 0.221, 13.358], [8.341, 2.974, 17.957], [9.332, 1.493, 14.453], [6.083, 4.285, 15.927], [8.039, 5.117, 15.999], [4.407, 0.333, 16.138], [3.052, 8.408, 19.926], [9.985, 7.579, 14.827], [4.704, 0.642, 13.988], [2.263, 10.402, 15.305], [4.74, 8.192, 18.062], [1.41, 10.494, 17.85], [3.738, 4.029, 11.931], [3.342, 2.078, 16.495], [5.426, 6.699, 13.926], [0.461, 1.05, 13.039], [2.5, 4.72, 10.359], [8.27, 8.166, 18.151], [6.313, 2.76, 14.546]]}, "structure_after_r2SCAN": {"cell_angstrom": [10.5, 10.5, 29.0], "elements": "O O Si O O O O O O Si Si O Si Si Si O O O Si O O O Si O O O Si Si O O Si O O O Si O Si O O Si O O O O O Si O Si O Si Si O O Si Si Si O O O O O Si O O O O Si Si O O O O Hf Hf O Hf O O Hf O Hf O O Hf Hf O Hf O Hf O O O O O O Hf O O O O O Hf O Hf O O Hf Hf O O Hf O O O O O O O O O Hf O O O O Hf O O Hf Hf Hf O O Hf O Hf Hf O O O O O Hf O Lu Sc O Lu O Lu Lu O Sc O O O O Lu O O O O O Lu", "tags": "10000100011111010100010000011110100100011101110110011100100100010010101011121212111122212122221111112211112121212221212212112212111122222222112211111111111111111111", "positions_angstrom": [[5.457, 4.06, 10.173], [2.27, 1.735, 8.379], [4.449, 5.534, 6.181], [8.019, 7.15, 5.188], [8.524, 3.012, 6.413], [10.325, 5.235, 10.436], [5.318, 6.712, 5.44], [0.569, 9.319, 8.628], [6.514, 10.289, 7.679], [2.828, 0.723, 9.554], [1.993, 7.501, 12.307], [5.81, 9.238, 9.719], [1.069, 1.834, 11.69], [0.878, 10.59, 16.167], [6.81, 8.898, 8.496], [5.853, 3.071, 12.322], [5.598, 1.404, 5.816], [8.334, 9.001, 9.108], [6.651, 0.181, 6.08], [6.735, 7.722, 7.386], [9.37, 0.597, 7.832], [5.941, 10.068, 11.988], [8.494, 4.187, 7.526], [1.124, 5.967, 8.304], [9.398, 8.479, 6.879], [2.342, 7.92, 7.157], [1.857, 1.486, 6.791], [9.6, 3.82, 10.177], [4.231, 0.934, 10.353], [2.644, 8.982, 12.498], [6.61, 3.009, 10.92], [7.057, 4.287, 8.226], [4.168, 4.456, 14.026], [2.818, 5.676, 6.087], [5.484, 4.293, 8.57], [2.45, 2.455, 12.292], [4.62, 2.615, 6.313], [8.17, 0.663, 5.644], [8.886, 5.684, 7.109], [6.102, 10.451, 13.534], [0.739, 7.317, 13.277], [6.609, 7.093, 16.198], [1.88, 10.378, 6.559], [6.22, 9.179, 14.537], [10.466, 2.684, 10.924], [1.325, 5.751, 9.941], [4.791, 5.529, 7.776], [4.052, 6.116, 14.112], [7.37, 0.922, 13.742], [1.972, 9.331, 7.792], [1.638, 6.504, 6.837], [8.082, 3.684, 10.792], [1.229, 2.849, 18.23], [6.62, 7.58, 14.669], [9.27, 1.555, 6.509], [6.573, 7.714, 5.766], [1.627, 7.15, 10.74], [0.367, 1.914, 6.232], [4.869, 4.063, 5.581], [6.674, 1.486, 10.299], [4.868, 2.918, 7.915], [9.285, 6.987, 6.227], [3.149, 9.836, 8.784], [8.107, 7.201, 14.166], [9.59, 3.572, 8.554], [6.321, 9.27, 5.294], [5.682, 0.174, 10.526], [9.541, 9.507, 8.135], [1.674, 0.67, 10.698], [3.066, 2.214, 5.994], [3.455, 6.448, 15.547], [0.346, 6.641, 5.836], [4.829, 4.58, 19.651], [8.243, 4.543, 19.573], [10.102, 0.72, 19.9], [3.008, 0.999, 22.149], [6.483, 0.729, 19.96], [8.258, 10.091, 21.67], [4.708, 9.745, 19.597], [6.507, 7.686, 23.683], [9.887, 2.002, 18.299], [2.091, 5.315, 17.822], [10.125, 5.955, 19.8], [6.54, 1.962, 18.194], [10.008, 6.247, 22.16], [3.004, 4.873, 23.634], [8.261, 3.582, 23.256], [4.677, 0.63, 18.137], [4.759, 8.834, 23.254], [8.09, 5.872, 18.072], [1.259, 7.363, 21.868], [4.757, 2.117, 21.863], [4.758, 7.365, 21.865], [3.006, 10.123, 23.617], [6.45, 8.692, 19.772], [8.208, 9.828, 19.538], [9.894, 6.497, 16.282], [3.154, 6.341, 12.72], [8.232, 0.708, 18.068], [9.954, 8.699, 19.769], [10.006, 7.685, 23.683], [3.008, 6.246, 22.16], [2.902, 0.649, 19.997], [1.33, 4.494, 19.525], [4.748, 3.2, 18.152], [9.926, 3.437, 19.77], [6.507, 6.249, 22.157], [3.037, 2.027, 18.47], [10.012, 2.432, 23.677], [3.048, 3.439, 19.944], [8.258, 8.837, 23.255], [10.435, 1.459, 16.169], [8.263, 4.841, 21.677], [1.262, 2.117, 21.858], [1.254, 10.088, 21.67], [6.59, 3.421, 19.75], [6.51, 10.129, 23.626], [1.228, 8.015, 18.068], [4.764, 10.09, 21.671], [10.013, 4.875, 23.634], [1.24, 9.632, 19.566], [3.008, 2.429, 23.683], [6.472, 5.995, 20.021], [6.143, 1.585, 16.194], [4.754, 4.839, 21.678], [4.758, 3.582, 23.258], [4.783, 5.842, 18.047], [6.509, 4.876, 23.628], [3.04, 7.1, 18.315], [6.421, 7.271, 18.264], [9.828, 7.238, 18.212], [3.028, 6.002, 20.052], [8.257, 7.366, 21.866], [10.01, 0.998, 22.15], [6.508, 2.435, 23.679], [1.258, 8.832, 23.254], [6.508, 1.0, 22.151], [3.011, 7.683, 23.686], [10.008, 10.127, 23.625], [8.26, 2.116, 21.863], [10.371, 9.467, 15.592], [8.382, 3.414, 14.632], [1.261, 3.581, 23.256], [1.258, 4.837, 21.675], [3.966, 4.436, 16.42], [2.618, 0.243, 13.255], [8.285, 3.253, 17.78], [9.298, 1.576, 14.375], [6.078, 4.416, 15.909], [8.057, 5.148, 16.016], [4.313, 0.495, 16.062], [2.992, 8.612, 19.81], [9.996, 7.687, 14.73], [4.657, 0.683, 13.889], [2.218, 10.523, 15.198], [4.669, 8.417, 17.918], [1.42, 10.659, 17.732], [3.746, 4.091, 11.899], [3.271, 2.265, 16.386], [5.491, 6.803, 13.781], [0.46, 1.085, 12.997], [2.475, 4.696, 10.312], [8.193, 8.42, 18.01], [6.281, 2.916, 14.492]]}, "run_times": ["melt and quench of 2 cells with the learned potential PET-MAD, 64 runs (164 atoms): 2,024 to 5,140 s each on 4 vCPUs (AMD EPYC, Intel Xeon).", "r²SCAN relaxation, 128 runs (164 atoms): 130 to 1,020 s each on 16 vCPUs (AMD EPYC, Intel Xeon).", "HSE06 single point, 4 runs (164 atoms): 425 to 596 s each on 16 vCPUs (AMD EPYC)."]}